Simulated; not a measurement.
{"formula": "BaMnZnP", "space_group": "P4/nmm", "property": "plasma frequency and Fermi velocity", "method": {"name": "r²SCAN+rVV10", "program": "The DFT code and BoltzTraP2 26.3.1", "known_error": "In our tests on 28 metals, its plasma frequencies missed the measured ones by 13% in the median and were mostly too high, most of all in the magnets Fe and FeSn, at 1.7 and 2.6 times the measured."}, "notes": ["BoltzTraP2 interpolated the bands from 4608 irreducible k-points. The sums over the Fermi surface are at 300 K, without spin–orbit coupling. The plasma frequency is Drude's, unscreened. All electrons are taken to have one mean free path λ, which isn't calculated. Correlations that make electrons heavier are left out.", "These are the figures of the magnetic order that is given, and can change much with that order.", "The remaining notes are on the crystal's structure and ground state.", "r²SCAN+rVV10 can give a metal moments that are too large, or that the real one lacks, and can choose the wrong order."], "values": {"plasma_frequency_eV": 2.42, "rms_fermi_velocity_1e5_m_per_s": 3.46, "resistivity_times_mean_free_path_1e-16_ohm_m2": 33.1, "lowest_plasma_frequency_eV": 1.26, "highest_plasma_frequency_eV": 2.82, "resistivity_times_mean_free_path_along_best_axis_1e-16_ohm_m2": 26.1, "resistivity_times_mean_free_path_along_worst_axis_1e-16_ohm_m2": 72.7}, "structure": {"origin_choice": 2, "cell": {"a": 3.974, "c": 12.067}, "sites": [["Ba", "2c", 0.25, 0.25, 0.2574], ["Mn", "2a", 0.75, 0.25, 0], ["Zn", "2b", 0.75, 0.25, 0.5], ["P", "2c", 0.25, 0.25, 0.8841]], "relaxed_in": "r²SCAN+rVV10", "starting_structure": "a calculated one from the Alexandria database"}, "ground_state": {"method": "r²SCAN+rVV10", "program": "dft", "energy_above_hull_meV_per_atom": 129, "magnetic_order": "antiferromagnetic"}, "notes_on_the_results": {"notes": ["The plasma frequency is 2.82 eV in the ab plane and 1.26 along c, with a root mean square of 2.42. On their own k-mesh, these sums have 0.44 states per eV and atom at the Fermi level.", "The resistivity times λ is 26.1 × 10⁻¹⁶ Ω m² in the ab plane and 72.7 along c, with a harmonic mean of 33.1."]}, "run_times": {"this_property": ["r²SCAN+rVV10 single point with band energies, 15 runs (8 atoms, 486 k-points, spin-polarised): from 22 s (bands at 56 k-points) to 73 s (bands at 1,152 k-points) on 16 vCPUs (AMD EPYC), summing to 12 min.", "BoltzTraP2, band interpolation and Boltzmann transport, 5 runs (8 atoms, 8 bands): from 5 s (56 irreducible k-points) to 28 s (1,791 irreducible k-points) on 4 vCPUs (AMD EPYC), summing to 58 s.", "BoltzTraP2, band interpolation and Boltzmann transport (8 atoms, 8 bands, 4,608 irreducible k-points): 2.4 min on 32 vCPUs (AMD EPYC).", "Together these used 4.5 vCPU-hours."]}}